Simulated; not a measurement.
{"formula": "SrRuAgP", "space_group": "P4/nmm", "property": "Mössbauer parameters", "of": {"nucleus": "99Ru"}, "method": {"name": "r²SCAN", "program": "dft", "known_error": "In our tests its isomer shifts missed 11 measured ones by 0.06 mm/s on average, of a range of 1.9."}, "notes": ["The parameters are for atoms at rest. Velocities are for the γ ray of 89.4 keV. The coupling is eQVzz, for the excited level's tabulated quadrupole moment Q of +231 mb (Stone, IAEA, INDC(NDS)-0833, 2021).", "The isomer shift is against Ru metal, from the density at the nucleus by a straight line that is fitted to the measured shifts of 11 sites. Four of those are complex ions, which we calculated in salts of our own choice. We haven't compared this nucleus's calculated couplings with measured ones."], "values": {"sites": {"Ru": {"isomer_shift_mm_per_s": -0.38, "quadrupole_coupling_mm_per_s": 0.48, "Vzz_1e21_V_per_m2": 6.19, "asymmetry": 0, "Vzz_axis": "along c"}}}, "structure": {"origin_choice": 2, "cell": {"a": 3.999, "c": 10.903}, "sites": [["Sr", "2c", 0.25, 0.25, 0.2499], ["Ru", "2a", 0.75, 0.25, 0], ["Ag", "2b", 0.75, 0.25, 0.5], ["P", "2c", 0.25, 0.25, 0.8923]], "relaxed_in": "r²SCAN", "starting_structure": "a calculated one from the Alexandria database"}, "ground_state": {"method": "r²SCAN", "program": "dft", "energy_above_hull_meV_per_atom": 51, "magnetic_order": "none"}, "notes_on_the_results": {"notes": ["By Löwdin's projections, Ru's d orbitals hold 7.52 electrons, and dxy + dx²−y² − (dxz + dyz)/2 − dz² is −0.24, with z along the axis of Vzz. These counts move charge from anions to cations, so they compare only between sites with like neighbours, and to about 0.03 electron. A positive imbalance makes Vzz more positive, but uneven p orbitals, which aren't counted, often outweigh it."]}, "run_times": {"this_property": ["r²SCAN single point with electric field gradients (8 atoms, 2,250 k-points): 14 s on 16 vCPUs (AMD EPYC).", "r²SCAN single point with electric field gradients (8 atoms, 1,024 k-points): 16 s on 4 vCPUs (AMD EPYC).", "r²SCAN single point (8 atoms, 486 k-points): 18 s on 4 vCPUs (AMD EPYC).", "Together these used 6.0 vCPU-minutes."]}}